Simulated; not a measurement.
{"series": "Ions by the loss of F from SnFBrₙ, in the gas", "what_changes": "the number of Br ligands, n", "about": "These values are gathered from the members' own records, and the series may have further members that aren't given here. A pair of members is compared in the methods that have both. The methods disagree on it if two put it in opposite orders, each by more than any stated margin, and it's otherwise too close to tell if one is within that margin. Signs are counted likewise. A percentage is null where the mean size is within the margin. Agreement between methods doesn't show that they're right.", "quantities": [{"quantity": "the threshold at 0 K of dissociative attachment, with the electron on what is lost, in eV", "methods_and_checks": ["A threshold is the least energy that an electron has to bring for the parts at rest, with no barrier or resonance calculated, and a negative one means that the step gives out energy. Single points in PySCF, in a triple-zeta basis with diffuse functions (quadruple zeta for CCSD(T)), on ωB97X-D3(BJ) structures, with a shared spin–orbit shift and, unless the value is vertical, zero-point energy. A member may never have been made. Each ion has the lowest form that any start reached. Other isomers weren't searched for, and may lie lower. Thresholds of attachment aren't checked against measurements."], "members": [{"member": "e⁻ + SnF → Sn + F⁻", "note": "One determinant may give only part of the spin–orbit lowering of the free Sn, so thresholds that produce it may be too high.", "ωB97M-V": 1.59, "PBE0-D3(BJ)": 1.6, "r²SCAN-D4": 1.69, "B2GP-PLYP-D3(BJ)": 1.55, "CCSD(T)": 1.55}, {"member": "e⁻ + SnFBr → SnBr + F⁻", "ωB97M-V": 1.69, "PBE0-D3(BJ)": 1.69, "r²SCAN-D4": 1.78, "B2GP-PLYP-D3(BJ)": 1.66, "CCSD(T)": 1.72}, {"member": "e⁻ + SnFBr2 → SnBr2 + F⁻", "ωB97M-V": -0.34, "PBE0-D3(BJ)": -0.28, "r²SCAN-D4": -0.13, "B2GP-PLYP-D3(BJ)": -0.47, "CCSD(T)": -0.37}, {"member": "e⁻ + SnFBr3 → SnBr3 + F⁻", "ωB97M-V": 1.2, "PBE0-D3(BJ)": 1.13, "r²SCAN-D4": 1.17, "B2GP-PLYP-D3(BJ)": 1.11, "CCSD(T)": 1.29}], "agreement": {"margin": 0.05, "all methods": {"on_each_member's_sign": {"agree": 4, "disagree": 0}, "on_each_pair's_order": {"agree": 6, "disagree": 0}}, "PBE0-D3(BJ) against ωB97M-V": {"on_each_member's_sign": {"agree": 4, "disagree": 0}, "on_each_pair's_order": {"agree": 6, "disagree": 0}, "mean_difference": 0.0, "mean_absolute_difference_as_percent_of_the_mean_size": 2.9, "mean_absolute_difference_in_changes_between_members_as_percent_of_their_mean_size": 6.2}, "r²SCAN-D4 against ωB97M-V": {"on_each_member's_sign": {"agree": 4, "disagree": 0}, "on_each_pair's_order": {"agree": 6, "disagree": 0}, "mean_difference": 0.0925, "mean_absolute_difference_as_percent_of_the_mean_size": 8.9, "mean_absolute_difference_in_changes_between_members_as_percent_of_their_mean_size": 11.3}, "B2GP-PLYP-D3(BJ) against ωB97M-V": {"on_each_member's_sign": {"agree": 4, "disagree": 0}, "on_each_pair's_order": {"agree": 6, "disagree": 0}, "mean_difference": -0.0725, "mean_absolute_difference_as_percent_of_the_mean_size": 6.0, "mean_absolute_difference_in_changes_between_members_as_percent_of_their_mean_size": 5.4}, "CCSD(T) against ωB97M-V": {"on_each_member's_sign": {"agree": 4, "disagree": 0}, "on_each_pair's_order": {"agree": 6, "disagree": 0}, "mean_difference": 0.0125, "mean_absolute_difference_as_percent_of_the_mean_size": 3.9, "mean_absolute_difference_in_changes_between_members_as_percent_of_their_mean_size": 6.9}}}, {"quantity": "the threshold at 0 K of dissociative ionisation, in eV", "methods_and_checks": ["A threshold is the least energy that an electron has to bring for the parts at rest, with no barrier or resonance calculated, and a negative one means that the step gives out energy. Single points in PySCF, in a triple-zeta basis with diffuse functions (quadruple zeta for CCSD(T)), on ωB97X-D3(BJ) structures, with a shared spin–orbit shift and, unless the value is vertical, zero-point energy. A member may never have been made. Each ion has the lowest form that any start reached. Other isomers weren't searched for, and may lie lower. The check that follows covers only the members that are marked as within it. On 16 measured thresholds of dissociative ionisation (of halomethanes, three hydrides and three carbonyls), ωB97M-V is off by a mean of 0.25 eV (2.1%), which passes the limit of 3% that was set beforehand, as do its trends."], "members": [{"member": "e⁻ + SnF → Sn⁺ + F + 2 e⁻", "ωB97M-V": 11.97, "PBE0-D3(BJ)": 11.97, "r²SCAN-D4": 12.23, "B2GP-PLYP-D3(BJ)": 11.96, "CCSD(T)": 12.03}, {"member": "e⁻ + SnFBr → SnBr⁺ + F + 2 e⁻", "ωB97M-V": 12.12, "PBE0-D3(BJ)": 12.02, "r²SCAN-D4": 12.23, "B2GP-PLYP-D3(BJ)": 12.06, "CCSD(T)": 12.15}, {"member": "e⁻ + SnFBr2 → SnBr2⁺ + F + 2 e⁻", "ωB97M-V": 12.48, "PBE0-D3(BJ)": 12.33, "r²SCAN-D4": 12.52, "B2GP-PLYP-D3(BJ)": 12.37, "CCSD(T)": 12.51}, {"member": "e⁻ + SnFBr3 → SnBr3⁺ + F + 2 e⁻", "ωB97M-V": 12.79, "PBE0-D3(BJ)": 12.61, "r²SCAN-D4": 12.8, "B2GP-PLYP-D3(BJ)": 12.69, "CCSD(T)": 12.85}], "agreement": {"margin": 0.05, "all methods": {"on_each_member's_sign": {"agree": 4, "disagree": 0}, "on_each_pair's_order": {"agree": 5, "disagree": 0, "too_close_to_tell": 1}}, "PBE0-D3(BJ) against ωB97M-V": {"on_each_member's_sign": {"agree": 4, "disagree": 0}, "on_each_pair's_order": {"agree": 5, "disagree": 0, "too_close_to_tell": 1}, "mean_difference": -0.107, "mean_absolute_difference_as_percent_of_the_mean_size": 0.9, "mean_absolute_difference_in_changes_between_members_as_percent_of_their_mean_size": 20.9}, "r²SCAN-D4 against ωB97M-V": {"on_each_member's_sign": {"agree": 4, "disagree": 0}, "on_each_pair's_order": {"agree": 5, "disagree": 0, "too_close_to_tell": 1}, "mean_difference": 0.105, "mean_absolute_difference_as_percent_of_the_mean_size": 0.9, "mean_absolute_difference_in_changes_between_members_as_percent_of_their_mean_size": 29.1}, "B2GP-PLYP-D3(BJ) against ωB97M-V": {"on_each_member's_sign": {"agree": 4, "disagree": 0}, "on_each_pair's_order": {"agree": 6, "disagree": 0}, "mean_difference": -0.07, "mean_absolute_difference_as_percent_of_the_mean_size": 0.6, "mean_absolute_difference_in_changes_between_members_as_percent_of_their_mean_size": 12.1}, "CCSD(T) against ωB97M-V": {"on_each_member's_sign": {"agree": 4, "disagree": 0}, "on_each_pair's_order": {"agree": 6, "disagree": 0}, "mean_difference": 0.045, "mean_absolute_difference_as_percent_of_the_mean_size": 0.4, "mean_absolute_difference_in_changes_between_members_as_percent_of_their_mean_size": 4.3}}}, {"quantity": "the threshold at 0 K of dissociative attachment, with the electron on what remains, in eV", "methods_and_checks": ["A threshold is the least energy that an electron has to bring for the parts at rest, with no barrier or resonance calculated, and a negative one means that the step gives out energy. Single points in PySCF, in a triple-zeta basis with diffuse functions (quadruple zeta for CCSD(T)), on ωB97X-D3(BJ) structures, with a shared spin–orbit shift and, unless the value is vertical, zero-point energy. A member may never have been made. Each ion has the lowest form that any start reached. Other isomers weren't searched for, and may lie lower. Thresholds of attachment aren't checked against measurements."], "members": [{"member": "e⁻ + SnF → Sn⁻ + F", "ωB97M-V": 3.81, "PBE0-D3(BJ)": 3.57, "r²SCAN-D4": 3.62, "B2GP-PLYP-D3(BJ)": 3.78, "CCSD(T)": 3.66}, {"member": "e⁻ + SnFBr → SnBr⁻ + F", "ωB97M-V": 3.65, "PBE0-D3(BJ)": 3.47, "r²SCAN-D4": 3.57, "B2GP-PLYP-D3(BJ)": 3.65, "CCSD(T)": 3.62}, {"member": "e⁻ + SnFBr2 → SnBr2⁻ + F", "ωB97M-V": 1.27, "PBE0-D3(BJ)": 1.21, "r²SCAN-D4": 1.39, "B2GP-PLYP-D3(BJ)": 1.2, "CCSD(T)": 1.25}, {"member": "e⁻ + SnFBr3 → SnBr3⁻ + F", "ωB97M-V": 0.52, "PBE0-D3(BJ)": 0.43, "r²SCAN-D4": 0.56, "B2GP-PLYP-D3(BJ)": 0.42, "CCSD(T)": 0.56}], "agreement": {"margin": 0.05, "all methods": {"on_each_member's_sign": {"agree": 4, "disagree": 0}, "on_each_pair's_order": {"agree": 5, "disagree": 0, "too_close_to_tell": 1}}, "PBE0-D3(BJ) against ωB97M-V": {"on_each_member's_sign": {"agree": 4, "disagree": 0}, "on_each_pair's_order": {"agree": 6, "disagree": 0}, "mean_difference": -0.143, "mean_absolute_difference_as_percent_of_the_mean_size": 6.2, "mean_absolute_difference_in_changes_between_members_as_percent_of_their_mean_size": 5.1}, "r²SCAN-D4 against ωB97M-V": {"on_each_member's_sign": {"agree": 4, "disagree": 0}, "on_each_pair's_order": {"agree": 5, "disagree": 0, "too_close_to_tell": 1}, "mean_difference": -0.0275, "mean_absolute_difference_as_percent_of_the_mean_size": 4.6, "mean_absolute_difference_in_changes_between_members_as_percent_of_their_mean_size": 8.6}, "B2GP-PLYP-D3(BJ) against ωB97M-V": {"on_each_member's_sign": {"agree": 4, "disagree": 0}, "on_each_pair's_order": {"agree": 6, "disagree": 0}, "mean_difference": -0.05, "mean_absolute_difference_as_percent_of_the_mean_size": 2.2, "mean_absolute_difference_in_changes_between_members_as_percent_of_their_mean_size": 2.8}, "CCSD(T) against ωB97M-V": {"on_each_member's_sign": {"agree": 4, "disagree": 0}, "on_each_pair's_order": {"agree": 5, "disagree": 0, "too_close_to_tell": 1}, "mean_difference": -0.04, "mean_absolute_difference_as_percent_of_the_mean_size": 2.6, "mean_absolute_difference_in_changes_between_members_as_percent_of_their_mean_size": 4.7}}}]}